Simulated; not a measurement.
{"formula": "Ba3PdBi", "space_group": "P2_1/m", "property": "plasma frequency and Fermi velocity", "method": {"name": "r²SCAN+rVV10", "program": "The DFT code and BoltzTraP2 26.3.1", "known_error": "In our tests on 28 metals, its plasma frequencies missed the measured ones by 13% in the median and were mostly too high, most of all in the magnets Fe and FeSn, at 1.7 and 2.6 times the measured."}, "notes": ["BoltzTraP2 interpolated the bands from 1007 irreducible k-points. The sums over the Fermi surface are at 300 K, without spin–orbit coupling. The plasma frequency is Drude's, unscreened. All electrons are taken to have one mean free path λ, which isn't calculated. Correlations that make electrons heavier are left out.", "These are the figures of the magnetic order that is given, and can change much with that order."], "caution": "Some of these results are doubtful; see the notes after them.", "values": {"plasma_frequency_eV": 0.57, "rms_fermi_velocity_1e5_m_per_s": 1.65, "resistivity_times_mean_free_path_1e-16_ohm_m2": 278, "lowest_plasma_frequency_eV": 0.31, "highest_plasma_frequency_eV": 0.77, "resistivity_times_mean_free_path_along_best_axis_1e-16_ohm_m2": 174, "resistivity_times_mean_free_path_along_worst_axis_1e-16_ohm_m2": 658}, "structure": {"cell": {"a": 9.048, "b": 4.842, "c": 9.647, "beta": 95.25}, "sites": [["Ba", "2e", 0.093, 0.25, 0.3223], ["Ba", "2e", 0.2824, 0.25, 0.9612], ["Ba", "2e", 0.6349, 0.25, 0.3901], ["Pd", "2e", 0.1408, 0.25, 0.6461], ["Bi", "2e", 0.6177, 0.25, 0.7717]], "relaxed_in": "r²SCAN+rVV10", "starting_structure": "a calculated one from the Alexandria database"}, "ground_state": {"method": "r²SCAN+rVV10", "program": "dft", "energy_above_hull_meV_per_atom": 92, "magnetic_order": "antiferromagnetic"}, "notes_on_the_results": {"notes": ["The plasma frequency is 0.77 eV at 2° from the normal to the bc plane, 0.55 along b and 0.31 at 2° from c, with a root mean square of 0.57. On their own k-mesh, these sums have 0.20 states per eV and atom at the Fermi level.", "The resistivity times λ is 174 × 10⁻¹⁶ Ω m² normal to the bc plane, 284 along b and 658 along c, with a harmonic mean of 278.", "In this method it has few carriers, whose number rests on a slight overlap of the bands, so these figures are only rough.", "The remaining notes are on the crystal's structure and ground state.", "Each spin is spread over several atoms or lies between them. The spin density's absolute value adds up to 0.63 μB per formula unit, and the moments within atomic spheres, without their signs, to 0.06. The state that counts as parallel spins has a net moment of 0.40 μB per formula unit. DFT often gives a metal weak moments that the real one lacks, so this one's may not be real.", "The ground state leaves out spin–orbit coupling, which would change its few states at the Fermi level.", "A further run with spin–orbit coupling ended with markedly other moments than the ground state's, which may or may not be the coupling's doing."]}, "run_times": {"this_property": ["r²SCAN+rVV10 single point with band energies (10 atoms, 210 k-points, bands at 56 k-points, spin-polarised): 6.8 min on 4 vCPUs (Intel Xeon).", "r²SCAN+rVV10 single point with band energies, 7 runs (10 atoms, 210 k-points, spin-polarised): from 90 s (bands at 145 k-points) to 5.3 min (bands at 364 k-points) on 16 vCPUs (Intel Xeon), summing to 23 min.", "BoltzTraP2, band interpolation and Boltzmann transport, 4 runs (10 atoms, 6 bands): from 3 s (56 irreducible k-points) to 7 s (1,007 irreducible k-points) on 4 vCPUs (AMD EPYC), summing to 17 s.", "Together these used 6.5 vCPU-hours."]}}